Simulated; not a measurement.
{"material": "amorphous Si₀.₇Al₀.₃O₁.₈₅ on 4H-SiC", "family": "amorphous insulators on GaN and silicon carbide", "design": {"channel": "4H-SiC", "host": "Si", "guest": "Al", "share": 0.3, "nitrogen": 0}, "what": "one cell of amorphous Si₀.₇Al₀.₃O₁.₈₅", "formula": "Al12O74Si28", "method": "Quenched from the melt with the learned potential PET-MAD, which also gave the vibrations, and relaxed with its cell in r²SCAN (our DFT code). The gap with vibrations is from one snapshot, so its difference from the gap at rest is noisy. A gap is at Γ. It passes over one filled level for every 20 anions, and up to as many empty ones that are spread over fewer than ten atoms. The optical permittivity is from r²SCAN in VASP.", "check_against_measurements": {"summary": "Barriers for holes were compared with 18 photoemission values from three groups, mostly of simple oxides on GaN. A change of insulator within one group's values was 0.63 eV off, against 1.03 eV for predicting no change, but among the metal oxides alone it was hardly better than predicting no change. Barriers for electrons failed the same check (1.6 eV off, no better than no change), and oxynitrides, the interface's own dipole and the other properties are unchecked.", "properties": {"barrier for holes": {"bar": "missed, with an error in a change of 0.63 eV, where 0.5 was allowed and predicting no change gives 1.03", "least_change_taken_as_resolved": "0.65 eV"}}, "failed": {"barrier for electrons": "an error in a change of 1.63 eV, against a bar of 0.50 and 1.60 for predicting no change"}}, "known_limit": "Against 12 measured cases on GaN and SiC, ten of this method's conduction edges were within about 0.8 eV, as often high as low. MgO's was about 3 eV too low, and that of an oxide of Al and Ti 1.5 eV too high. So a change in the barrier for electrons between insulators was no better than predicting none.", "caveats": ["By our own rule, a cell is partly crystallised if its cations' strongest Bragg peak is over half a perfect crystal's. Glassy ones have 0.15 to 0.4 of it, and some lie between.", "The hybrid's gaps of these glasses can miss those of real films by about 2 eV either way. Silica's is 9.9 eV against a measured 8.9 (Afanas'ev and Stesmans, 2000), and MgO's barriers on GaN are 2.3 eV for holes and 0.1 for electrons, against a measured 1.2 and 2.8 (Supardan and colleagues, 2019)."], "quench_ps": 13.8, "partly_crystallised": false, "density_g_cm3": 2.23, "optical_permittivity_zz": 2.154, "gap_ev": {"r2scan": 5.382, "hse06": 6.483, "dielectric_dependent_pbe0": 9.473, "dielectric_dependent_pbe0_with_vibrations": 8.925}, "cations": {"Al": {"anions_around": 4.0, "median_bond_angstrom": 1.731}, "Si": {"anions_around": 4.0, "median_bond_angstrom": 1.62}}, "largest_force_left_ev_angstrom": 0.031, "structure_from_learned_potential": {"lattice_angstrom": [[11.983, 0.0, 0.0], [0.0, 11.983, 0.0], [0.0, 0.0, 11.983]], "sites_fractional": [["O", 0.996, 0.5746, 0.1493], ["O", 0.8627, 0.7694, 0.1308], ["O", 0.7018, 0.4779, 0.8137], ["Si", 0.4677, 0.8765, 0.1265], ["Al", 0.7215, 0.296, 0.5489], ["O", 0.8462, 0.6217, 0.7218], ["O", 0.6426, 0.3438, 0.4296], ["Si", 0.2154, 0.0058, 0.8844], ["Si", 0.2939, 0.739, 0.2763], ["O", 0.1732, 0.1903, 0.3911], ["Al", 0.933, 0.6642, 0.8453], ["O", 0.299, 0.0487, 0.982], ["O", 0.8789, 0.0007, 0.8316], ["Al", 0.6671, 0.8992, 0.2754], ["Si", 0.5949, 0.1652, 0.7191], ["Al", 0.1737, 0.2604, 0.5275], ["Si", 0.1818, 0.7457, 0.8508], ["O", 0.7773, 0.844, 0.6907], ["Si", 0.2773, 0.6245, 0.6721], ["O", 0.3027, 0.2568, 0.8302], ["O", 0.3793, 0.6427, 0.5872], ["O", 0.8582, 0.0595, 0.604], ["Si", 0.6686, 0.2775, 0.3097], ["Si", 0.139, 0.3299, 0.1458], ["O", 0.8946, 0.3829, 0.067], ["O", 0.7015, 0.9265, 0.9287], ["O", 0.1637, 0.5974, 0.6046], ["Al", 0.6317, 0.3645, 0.8772], ["O", 0.283, 0.5047, 0.4458], ["Si", 0.724, 0.535, 0.7001], ["O", 0.5171, 0.0478, 0.9196], ["O", 0.081, 0.5738, 0.4001], ["O", 0.7799, 0.5692, 0.1279], ["O", 0.6642, 0.3722, 0.0138], ["O", 0.2682, 0.0491, 0.7674], ["Si", 0.5014, 0.0997, 0.2637], ["Si", 0.4233, 0.0947, 0.0057], ["O", 0.3252, 0.4375, 0.9638], ["O", 0.5649, 0.2175, 0.2442], ["O", 0.9228, 0.1932, 0.9476], ["O", 0.7119, 0.7981, 0.3641], ["O", 0.6668, 0.6489, 0.6479], ["O", 0.5803, 0.0076, 0.3165], ["Si", 0.7826, 0.7228, 0.6402], ["O", 0.8608, 0.2791, 0.58], ["O", 0.4256, 0.2286, 0.0062], ["O", 0.0586, 0.7243, 0.8088], ["O", 0.6361, 0.1925, 0.5969], ["O", 0.9804, 0.1746, 0.7426], ["O", 0.0889, 0.0544, 0.8966], ["Si", 0.8742, 0.6441, 0.1807], ["Si", 0.9726, 0.1081, 0.8584], ["O", 0.1998, 0.8218, 0.3269], ["O", 0.8053, 0.9645, 0.2364], ["Si", 0.8347, 0.9028, 0.9292], ["O", 0.7055, 0.4461, 0.5959], ["O", 0.962, 0.1296, 0.3327], ["O", 0.189, 0.0279, 0.2301], ["O", 0.3764, 0.6914, 0.372], ["Al", 0.2538, 0.1527, 0.2652], ["Si", 0.3867, 0.5902, 0.4611], ["O", 0.0405, 0.2354, 0.1315], ["Al", 0.1178, 0.5558, 0.2615], ["O", 0.8874, 0.6682, 0.3117], ["O", 0.8978, 0.9525, 0.038], ["O", 0.4621, 0.0327, 0.13], ["O", 0.2268, 0.6405, 0.215], ["O", 0.593, 0.8515, 0.1599], ["O", 0.2963, 0.5268, 0.7647], ["O", 0.2729, 0.7407, 0.7474], ["O", 0.4384, 0.8487, 0.0005], ["O", 0.2251, 0.6463, 0.9358], ["Si", 0.0619, 0.1096, 0.4133], ["Si", 0.155, 0.5155, 0.4944], ["Si", 0.9921, 0.483, 0.0384], ["Si", 0.5932, 0.9578, 0.8544], ["O", 0.2484, 0.2554, 0.1623], ["O", 0.9545, 0.5506, 0.9321], ["Al", 0.45, 0.7669, 0.8846], ["Si", 0.7857, 0.6926, 0.3986], ["O", 0.7453, 0.1793, 0.3602], ["Al", 0.7897, 0.9847, 0.7023], ["O", 0.8284, 0.1785, 0.1424], ["Al", 0.8351, 0.1128, 0.2708], ["O", 0.0171, 0.8959, 0.2238], ["O", 0.8407, 0.7199, 0.5209], ["O", 0.5317, 0.8516, 0.8027], ["Al", 0.6328, 0.4888, 0.4635], ["Si", 0.3228, 0.5553, 0.8956], ["O", 0.124, 0.4127, 0.2484], ["Si", 0.9206, 0.2422, 0.0735], ["O", 0.0914, 0.9794, 0.4189], ["O", 0.384, 0.1227, 0.3172], ["O", 0.3725, 0.8233, 0.2024], ["O", 0.4906, 0.3723, 0.8462], ["O", 0.4378, 0.6272, 0.8992], ["O", 0.1212, 0.391, 0.5323], ["O", 0.2048, 0.8713, 0.898], ["Si", 0.3264, 0.1687, 0.7293], ["O", 0.8607, 0.7784, 0.898], ["O", 0.6493, 0.0304, 0.7455], ["O", 0.4609, 0.1481, 0.7206], ["Si", 0.9288, 0.1724, 0.6172], ["Si", 0.3871, 0.3254, 0.9131], ["Al", 0.7461, 0.429, 0.1108], ["O", 0.7187, 0.5794, 0.4014], ["O", 0.0454, 0.1641, 0.5409], ["O", 0.1079, 0.4144, 0.0369], ["Si", 0.9002, 0.8946, 0.1614], ["O", 0.4984, 0.5226, 0.4524], ["O", 0.6603, 0.2367, 0.8092], ["O", 0.2733, 0.2101, 0.615], ["O", 0.726, 0.373, 0.24], ["Si", 0.1285, 0.9296, 0.2961]]}, "structure_after_r2scan": {"lattice_angstrom": [[11.99, -0.159, -0.444], [-0.159, 11.666, -0.048], [-0.444, -0.048, 12.233]], "sites_fractional": [["O", 0.992, 0.5838, 0.1555], ["O", 0.8523, 0.7698, 0.1259], ["O", 0.689, 0.4907, 0.8094], ["Si", 0.4608, 0.8657, 0.1212], ["Al", 0.7129, 0.2897, 0.5492], ["O", 0.8435, 0.6199, 0.7184], ["O", 0.6434, 0.3389, 0.4229], ["Si", 0.2126, 0.0061, 0.8777], ["Si", 0.2989, 0.7409, 0.2858], ["O", 0.175, 0.1961, 0.4007], ["Al", 0.9395, 0.6621, 0.8409], ["O", 0.3055, 0.0465, 0.9727], ["O", 0.8813, 0.0084, 0.83], ["Al", 0.6689, 0.8977, 0.2644], ["Si", 0.5897, 0.1607, 0.7104], ["Al", 0.1692, 0.2685, 0.5329], ["Si", 0.1851, 0.7392, 0.8531], ["O", 0.7766, 0.8437, 0.686], ["Si", 0.2888, 0.6281, 0.6815], ["O", 0.3049, 0.2439, 0.8329], ["O", 0.3897, 0.6451, 0.6032], ["O", 0.8539, 0.0563, 0.6045], ["Si", 0.6664, 0.2756, 0.3041], ["Si", 0.1392, 0.3369, 0.1583], ["O", 0.8989, 0.3857, 0.0696], ["O", 0.7137, 0.9226, 0.9255], ["O", 0.1728, 0.6153, 0.6072], ["Al", 0.6301, 0.3683, 0.869], ["O", 0.2793, 0.5099, 0.4588], ["Si", 0.7177, 0.536, 0.6962], ["O", 0.5288, 0.0449, 0.9298], ["O", 0.0789, 0.5852, 0.4054], ["O", 0.7744, 0.5642, 0.1221], ["O", 0.6753, 0.3573, 0.0011], ["O", 0.2613, 0.0385, 0.7609], ["Si", 0.497, 0.0912, 0.2622], ["Si", 0.4317, 0.0894, 0.0057], ["O", 0.3262, 0.4286, 0.9651], ["O", 0.5556, 0.2147, 0.241], ["O", 0.9274, 0.204, 0.9386], ["O", 0.7156, 0.7998, 0.3571], ["O", 0.665, 0.6476, 0.631], ["O", 0.581, 0.9994, 0.3118], ["Si", 0.7834, 0.7223, 0.6313], ["O", 0.8549, 0.2783, 0.5724], ["O", 0.4346, 0.2269, 0.0114], ["O", 0.0674, 0.703, 0.795], ["O", 0.6263, 0.1798, 0.5892], ["O", 0.9828, 0.1847, 0.7369], ["O", 0.0943, 0.0676, 0.8919], ["Si", 0.8674, 0.6448, 0.1801], ["Si", 0.977, 0.1202, 0.8518], ["O", 0.2128, 0.832, 0.33], ["O", 0.8046, 0.9661, 0.2242], ["Si", 0.8474, 0.9076, 0.9264], ["O", 0.6991, 0.4393, 0.5972], ["O", 0.9644, 0.1335, 0.3245], ["O", 0.1773, 0.038, 0.2371], ["O", 0.3799, 0.698, 0.389], ["Al", 0.2551, 0.1597, 0.2791], ["Si", 0.3891, 0.5942, 0.4766], ["O", 0.0476, 0.2332, 0.1251], ["Al", 0.1104, 0.5598, 0.272], ["O", 0.8803, 0.6657, 0.3101], ["O", 0.91, 0.957, 0.0396], ["O", 0.4578, 0.0257, 0.1299], ["O", 0.2241, 0.638, 0.2291], ["O", 0.5897, 0.8443, 0.1493], ["O", 0.2956, 0.5242, 0.7687], ["O", 0.2933, 0.7439, 0.7686], ["O", 0.417, 0.8419, 0.9976], ["O", 0.2316, 0.6409, 0.9382], ["Si", 0.0616, 0.1121, 0.4125], ["Si", 0.1537, 0.527, 0.5014], ["Si", 0.9937, 0.4913, 0.0459], ["Si", 0.5981, 0.9569, 0.8589], ["O", 0.253, 0.2713, 0.1855], ["O", 0.9561, 0.5551, 0.9371], ["Al", 0.4345, 0.7649, 0.8787], ["Si", 0.7845, 0.6907, 0.3946], ["O", 0.7471, 0.1748, 0.3445], ["Al", 0.7846, 0.9877, 0.702], ["O", 0.8319, 0.1792, 0.1283], ["Al", 0.8359, 0.1183, 0.2569], ["O", 0.0152, 0.8858, 0.2296], ["O", 0.8422, 0.7191, 0.5187], ["O", 0.5266, 0.8492, 0.8114], ["Al", 0.6293, 0.4862, 0.4636], ["Si", 0.3275, 0.5494, 0.9005], ["O", 0.109, 0.4124, 0.2608], ["Si", 0.9252, 0.2432, 0.0658], ["O", 0.0918, 0.9793, 0.4202], ["O", 0.3857, 0.1111, 0.3195], ["O", 0.3774, 0.8134, 0.2051], ["O", 0.4866, 0.3713, 0.849], ["O", 0.4437, 0.6223, 0.909], ["O", 0.116, 0.4009, 0.5399], ["O", 0.1879, 0.8706, 0.8951], ["Si", 0.3239, 0.1608, 0.7293], ["O", 0.8836, 0.7854, 0.8913], ["O", 0.6475, 0.0294, 0.7497], ["O", 0.4571, 0.1389, 0.7193], ["Si", 0.9274, 0.1731, 0.6114], ["Si", 0.3907, 0.3193, 0.9166], ["Al", 0.7479, 0.4188, 0.107], ["O", 0.7118, 0.576, 0.3984], ["O", 0.0396, 0.1667, 0.5369], ["O", 0.1123, 0.4287, 0.0543], ["Si", 0.8995, 0.8963, 0.1584], ["O", 0.4947, 0.5186, 0.4664], ["O", 0.659, 0.2478, 0.7902], ["O", 0.2695, 0.2128, 0.6193], ["O", 0.7208, 0.3713, 0.2339], ["Si", 0.1283, 0.9318, 0.3007]]}, "run_times": ["r²SCAN and HSE06 on the channel's crystal in our DFT code (8 atoms): 8 s on 16 vCPUs (Intel Xeon).", "melt, quench and vibrations of the glass with PET-MAD, 6 runs (114 atoms): 998 to 3,211 s each on 4 vCPUs (AMD EPYC, Intel Xeon).", "r²SCAN relaxation of the glass in our DFT code, 6 runs (114 atoms): 89 to 119 s each on 16 vCPUs (AMD EPYC).", "levels of the glass in our DFT code, once with HSE06 and twice with dielectric-dependent PBE0, 6 runs (114 atoms): 182 to 553 s each on 16 vCPUs (AMD EPYC).", "melt and quench of the insulator on the channel with PET-MAD, 10 runs (294 atoms): 1,124 to 1,945 s each on 16 vCPUs (AMD EPYC).", "r²SCAN relaxation of the stack in our DFT code, 10 runs (390 atoms): 142 to 563 s each on 16 vCPUs (AMD EPYC, Intel Xeon)."]}